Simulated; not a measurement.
{"formula": "Fr2KH3", "space_group": "Immm", "property": "refractive index and optical absorption", "method": {"name": "r²SCAN+rVV10 by independent particles, moved to HSE06's gap, without excitons, local fields, phonons or spin–orbit coupling", "program": "dft", "known_error": "In our tests on 54 crystals with direct gaps over 1.2 eV, it missed the refractive index measured below the gap by 3% on average, while Abbe numbers were about a quarter too high, and absorption near the edge was often only half the measured."}, "notes": ["The onsets share the error of HSE06's gap. In our tests on 150 semiconductors to which it gave 1 to 4 eV, HSE06 missed the measured gap by 0.3 eV on average, and was up to about 1 eV too narrow in ionic ones.", "Coordinates of k are in the reciprocal axes of the conventional cell.", "The remaining notes are on the crystal's structure and ground state.", "Nearly all the compounds of Fr from which the hull is built are copies of like elements' compounds, so a missing competing phase is likelier than usual.", "The gap in r²SCAN+rVV10 is typically 20 to 30% too narrow, by our tests."], "structure": {"cell": {"a": 4.271, "b": 6.215, "c": 13.226}, "sites": [["Fr", "4i", 0, 0, 0.3307], ["K", "2a", 0, 0, 0], ["H", "2d", 0.5, 0, 0.5], ["H", "4j", 0.5, 0, 0.1422]], "relaxed_in": "r²SCAN+rVV10", "starting_structure": "a guess, made by putting other elements into another crystal's structure, with its cell estimated from like compounds, by learned potentials and a fit to DFT's volumes"}, "values": {"refractive_index_at_long_wavelengths": 1.76, "electronic_permittivity": 3.1, "refractive_index_at_589_nm": 1.83, "refractive_index_at_589_nm_by_polarisation": {"along a": 1.83, "along b": 1.84, "along c": 1.83}, "birefringence_at_long_wavelengths": 0.012, "birefringence_at_589_nm": 0.016, "abbe_number": 12, "onset_of_direct_absorption_at_1_per_μm_eV": 3.16, "onset_above_band_gap_eV": 0.07, "onset_of_direct_absorption_at_10_per_μm_eV": 3.67, "direct_absorption_at_589_nm_per_μm": 0, "efficiency_of_an_ideal_solar_cell_0.5_μm_thick_by_direct_absorption_percent": 3.0}, "ground_state": {"method": "r²SCAN+rVV10", "program": "dft", "energy_above_hull_meV_per_atom": 23, "magnetic_order": "none"}, "notes_on_the_results": {"notes": ["Every transition is moved up by 0.58 eV, which makes the least direct gap 3.14 eV, as in HSE06. The band gap in HSE06 is 3.09 eV, and without phonons nothing is absorbed between the two.", "The transition across r²SCAN+rVV10's least direct gap, at the zone-boundary point k = (0, 0.5, 0.5), is allowed: its Kane energy 2|p|²/m is 1.44 eV, as a mean over polarisations (0.00 along a, 1.5 along b and 2.9 along c).", "The polarisations' onsets lie close together: their spread, from where one reaches 1 per μm to where all do, is 0.02 eV.", "Up to 10 eV, the mean ε₂, smoothed by 0.1 eV, has peaks of 2.1 at 5.2 eV, 3.0 at 6.5 eV and 3.1 at 7.4 eV.", "Sunlight (AM1.5G) offers 1.4 mA/cm² above the band gap of 3.09 eV, of which a film 500 nm thick on a mirror, with no reflection at its front, absorbs 1.2 by direct transitions. With only the radiative loss of a perfect absorber with that gap, a film's efficiency would be 3.0%."]}, "run_times": {"this_property": ["HSE06 single point with band energies (6 atoms, 48 k-points, bands at 3 k-points): 6 s on 16 vCPUs (AMD EPYC).", "r²SCAN+rVV10 single point with independent-particle optics, 2 runs (6 atoms, 120 k-points): 24 s (1 k-point for the optics, 14 empty bands) and 2.5 min (32 empty bands, k·p interpolation between the k-points) on 4 vCPUs (Intel Xeon).", "Together these used 13 vCPU-minutes."]}}